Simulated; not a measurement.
{"formula": "BaPtSb2", "space_group": "Cmcm", "property": "Bader charges", "method": {"name": "r²SCAN+rVV10, with Bader's analysis of the density", "program": "our DFT code", "known_error": "In our tests on over 100 crystals, our DFT code's and VASP's mean charges of an element differed by 0.01 e in the median, and by about 0.3 e at most, in perchlorates, where our DFT code's match a calculation with all the electrons."}, "notes": ["Sites are numbered by element in the order of the structure's list, and are given only where an element's atoms differ by 0.05 e or more.", "A Bader charge is not an oxidation state: in a salt it's usually smaller, and in an alloy it also counts how the atoms share the space.", "Our own script averages the atoms' charges, and gives any maximum of the density on a bond between two like atoms of a non-metal or metalloid to those atoms.", "Electrons between the atoms, as in an electride, count as an atom's unless the density has a maximum there.", "The values leave out spin–orbit coupling."], "values": {"mean_charges_e": {"Ba": 1.3, "Pt": -1.05, "Sb": -0.12}, "charges_of_unlike_sites_e": {"Sb1": -0.54, "Sb2": 0.29}, "mean_basin_volumes_Å3": {"Ba": 27.2, "Pt": 25.6, "Sb": 29.3}}, "structure": {"cell": {"a": 4.872, "b": 18.356, "c": 4.978}, "sites": [["Ba", "4c", 0, 0.1063, 0.25], ["Pt", "4c", 0, 0.3115, 0.25], ["Sb", "4c", 0, 0.4574, 0.25], ["Sb", "4c", 0, 0.7482, 0.25]], "relaxed_in": "r²SCAN+rVV10", "starting_structure": "a calculated one, made by putting other elements into a structure from the Materials Project or the Crystallography Open Database and relaxing it with the learned potential PET-OMat"}, "ground_state": {"method": "r²SCAN+rVV10", "program": "our DFT code", "energy_above_hull_meV_per_atom": 0, "magnetic_order": "none"}, "run_times": {"this_property": ["Our DFT code, r²SCAN+rVV10 single point with Bader charges (8 atoms, 400 k-points): 12 s on 16 vCPUs (AMD EPYC)."]}}